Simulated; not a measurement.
{"formula": "Cs3NaNp2Te6", "space_group": "C2/m", "property": "relaxed structure and formation energy", "method": {"name": "r²SCAN+rVV10", "program": "dft", "known_error": "On compounds of Pa to Cm in our tests, with or without rVV10, it missed over 50 measured formation enthalpies by 0.07 to 0.08 eV per atom and 147 volumes by 2.2% on average. Its competing phases and elements may have used any of our builds."}, "notes": ["A learned potential took the relaxation's first steps, and DFT finished it. No distortion of lower symmetry was looked for, except any that an order of spins or orbitals brings, so the crystal may be unstable against one.", "The values with spin–orbit coupling rest on a further run, with no atom moved and the spins started along c. All the others leave it out. With Pa to Cm we haven't tested the coupling's effect on the formation energy against measurement, and it can differ much between functionals and between programs.", "In our tests the cohesive energies of Th to Cm missed by up to 1 eV per atom.", "A label such as Cs1 counts that element's sites, in the structure's order.", "The formation energy is relative to bcc Cs, bcc Na, α-Np and trigonal Te.", "Our list of phases has no other structure of this formula, so none was compared.", "A partly filled 5f shell has several states in r²SCAN, and a calculation can end in one that is up to 0.1 eV per atom above the lowest, with another gap and another ranking of the magnetic orders.", "The moments on neptunium are the spins alone, without the orbital moment, which opposes the spin and is usually as large or larger. The real moments on neptunium, and their order, may be quite different, or they may vanish.", "Neptunium has no stable isotope, so this crystal is radioactive.", "Its gap is called direct or indirect in the zone of the magnetic cell, which is twice as large as the crystal's primitive cell and folds its bands.", "With moments on an open 5f shell, the gap in r²SCAN+rVV10 was typically one to two thirds of HSE06's in our tests, both without spin–orbit coupling, which may narrow them.", "With spin–orbit coupling a gap in r²SCAN+rVV10 is usually too narrow, so it needn't be nearer the real one than the gap without.", "r²SCAN+rVV10 can choose the wrong magnetic order, or give one to a crystal that really has none."], "caution": "Some of these results are doubtful; see the notes after them.", "structure": {"cell": {"a": 7.955, "b": 13.758, "c": 9.175, "beta": 106.55}, "sites": [["Cs", "2a", 0, 0, 0], ["Cs", "4g", 0, 0.3451, 0], ["Na", "2d", 0, 0.5, 0.5], ["Np", "4h", 0, 0.1679, 0.5], ["Te", "4i", 0.2092, 0, 0.6863], ["Te", "8j", 0.2424, 0.3222, 0.6942]], "relaxed_in": "r²SCAN+rVV10", "before_relaxation": {"source": "a calculated one from the Alexandria database", "space_group": "C2/m", "cell": {"a": 8.048, "b": 13.933, "c": 9.232, "beta": 106.75}, "sites": [["Cs", "2a", 0, 0, 0], ["Cs", "4g", 0, 0.3429, 0], ["Na", "2d", 0, 0.5, 0.5], ["Np", "4h", 0, 0.1675, 0.5], ["Te", "4i", 0.2054, 0, 0.6852], ["Te", "8j", 0.2429, 0.3206, 0.6906]]}}, "values": {"formation_energy_eV_per_atom": -1.261, "energy_above_hull_meV_per_atom": 35, "cohesive_energy_eV_per_atom": 3.62, "band_gap_eV": 0.94, "gap_is_direct": true, "least_direct_gap_eV": 0.94, "density_g_per_cm3": 5.73, "volume_Å3_per_atom": 40.11, "magnetic_order": "antiferromagnetic", "kind_of_order_is_decided_in_this_method": true, "net_moment_μB_per_formula_unit": 0.0, "formation_energy_with_spin_orbit_eV_per_atom": -1.253, "band_gap_with_spin_orbit_eV": 0.79, "dimensions_of_bonding": 3, "is_polar": false, "nearest_neighbours_Å": {"Np–Te": 3.07, "Na–Te": 3.24, "Cs–Te": 3.71}, "neighbours": {"Cs1": "6 Te (2 at 3.71 and 4 at 3.84 Å)", "Cs2": "6 Te (2 at 3.75, 2 at 3.79 and 2 at 3.84 Å)", "Na": "6 Te (2 at 3.24 and 4 at 3.30 Å) [NaTe₆ octahedron, angles 84 to 96°]", "Np": "6 Te (4 at 3.07 and 2 at 3.08 Å) [NpTe₆ octahedron, angles 82 to 93°]", "Te1": "2 Np at 3.07 Å, 1 Na at 3.24 Å and 3 Cs (1 at 3.71 and 2 at 3.79 Å)", "Te2": "2 Np at 3.07 and 3.08 Å, 1 Na at 3.30 Å and 3 Cs (1 at 3.75 and 2 at 3.84 Å)"}, "lowest_mixture_of_other_formulas": [{"formula": "Cs2Te2", "space_group": "Pbam", "share_of_atoms": 0.333, "formation_energy_eV_per_atom": -1.103, "structure_is_from": "the Materials Project"}, {"formula": "CsNpTe2", "space_group": "P6_3/mmc", "share_of_atoms": 0.333, "formation_energy_eV_per_atom": -1.447, "structure_is_from": "Alexandria"}, {"formula": "NaNpTe2", "space_group": "R-3m", "share_of_atoms": 0.333, "formation_energy_eV_per_atom": -1.338, "structure_is_from": "Alexandria"}], "energy_above_that_mixture_meV_per_atom": 35}, "notes_on_the_results": {"notes": ["The hull is built from a list of measured and predicted phases of these elements, in the same method. Most of those were relaxed by a learned potential and then loosely by DFT, which in a few left the potential's cell as it was. Where a further search of such a phase's structure and magnetic order ended lower and lowers the hull, that result counts.", "Through its 6 Te, Na shares edges with 6 Np. Through its 6 Te, Np shares edges with 3 Na and 3 Np. That count leaves out Cs.", "Its band edges weren't searched for again with spin–orbit coupling, so its gap with that may be too wide."]}, "run_times": {"relaxation_and_ground_state": ["The learned potential PET-OMat, first guess at the structure, which DFT may not use (12 atoms): 7 s on 4 vCPUs (Intel Xeon).", "r²SCAN+rVV10 single point (12 atoms, 3×3×3 k-mesh, spin-polarised): 2.3 min on 4 vCPUs (Intel Xeon).", "r²SCAN+rVV10 single point, 17 runs (spin-polarised, light settings): from 40 s (12 atoms, 96 k-points) to 25 min (24 atoms, 64 k-points) on 16 vCPUs, summing to 57 min.", "r²SCAN+rVV10 relaxation, 4 runs (spin-polarised): from 3.0 min (12 atoms, 192 k-points, 2 steps) to 16 min (24 atoms, 48 k-points, 2 steps) on 16 vCPUs, summing to 40 min.", "r²SCAN+rVV10 single point with band energies, 4 runs (24 atoms, spin-polarised): from 6.6 min (18 k-points, bands at 14 k-points) to 41 min (48 k-points, bands at 110 k-points) on 16 vCPUs, summing to 86 min.", "r²SCAN+rVV10+SOC single point with band energies (24 atoms, 18 k-points, bands at 14 k-points): 26 min on 16 vCPUs (Intel Xeon).", "Together these used 56 vCPU-hours."]}}